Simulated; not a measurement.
{"formula": "Ni5O6", "space_group": "C2/m", "property": "Bader charges", "method": {"name": "r²SCAN+U (U = 2.4 eV on Ni), with Bader's analysis of the density", "program": "our DFT code", "known_error": "In our tests on over 100 crystals, our DFT code's and VASP's mean charges of an element differed by 0.01 e in the median, and by about 0.3 e at most, in perchlorates, where our DFT code's match a calculation with all the electrons."}, "notes": ["Sites are numbered by element in the order of the structure's list, and are given only where an element's atoms differ by 0.05 e or more.", "A Bader charge is not an oxidation state: in a salt it's usually smaller, and in an alloy it also counts how the atoms share the space.", "Our own script averages the atoms' charges, and gives any maximum of the density on a bond between two like atoms of a non-metal or metalloid to those atoms.", "The remaining notes are on the crystal's structure and ground state.", "In our tests on oxides of divalent Mn or Ni, the gap in r²SCAN with a U was mostly too narrow, by up to 1.8 eV.", "r²SCAN+U can choose the wrong magnetic order, or give one to a crystal that really has none."], "caution": "The crystal's structure or ground state is in some doubt; see the notes after the results.", "values": {"mean_charges_e": {"Ni": 1.37, "O": -1.14}, "charges_of_unlike_sites_e": {"Ni1": 1.32, "Ni2": 1.42, "Ni3": 1.34}, "mean_basin_volumes_Å3": {"Ni": 8.1, "O": 10.9}}, "structure": {"cell": {"a": 5.126, "b": 8.653, "c": 5.108, "beta": 111.01}, "sites": [["Ni", "2a", 0, 0, 0], ["Ni", "4g", 0, 0.3393, 0], ["Ni", "4h", 0, 0.1694, 0.5], ["O", "4i", 0.2571, 0, 0.7788], ["O", "8j", 0.2215, 0.1848, 0.2335]], "relaxed_in": "r²SCAN+U (U = 2.4 eV on Ni)", "starting_structure": "a calculated one from the Materials Project"}, "ground_state": {"method": "r²SCAN+U", "program": "our DFT code", "energy_above_hull_meV_per_atom": 55, "magnetic_order": "ferrimagnetic", "kind_of_order_is_decided_in_this_method": false}, "notes_on_the_results": {"notes": ["The remaining notes are on the crystal's structure and ground state.", "The magnetic order is undecided, since most of the net moment is that of Ni spins, alone or in chains or layers, on which the other spins' couplings largely cancel, and no order was obtained that differs only in that these alternate."]}, "run_times": {"this_property": ["Our DFT code, r²SCAN+U single point with Bader charges (11 atoms, 360 k-points, spin-polarised): 41 s on 16 vCPUs (AMD EPYC)."]}}